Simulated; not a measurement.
{"formula": "LiCoP2O7", "space_group": "P1", "property": "relaxed structure and formation energy", "method": {"name": "r²SCAN+U (U = 2.3 eV on Co)", "program": "dft", "known_error": "On oxides and halides with a U in our tests, it missed measured formation enthalpies by 0.03 eV per atom and volumes by 1% on average. Its competing phases and elements may have used any of our builds. Put on one zero, their energies agreed within 0.13 meV per atom in nine of ten, but about one magnetic run in fifty ended in another state."}, "notes": ["A learned potential took the relaxation's first steps, and DFT finished it. No distortion of lower symmetry was looked for, except any that an order of spins or orbitals brings, so the crystal may be unstable against one.", "The hull is built from a list of measured and predicted phases of these elements, in the same method. Most of those were relaxed by a learned potential and then loosely by DFT, which in a few left the potential's cell as it was.", "The energies of the metals with a U, and of O₂, F₂ and Cl₂, each have a shift that is fitted to measured formation enthalpies.", "A label such as P1 counts that element's sites, in the structure's order.", "The formation energy is relative to bcc Li, Co's fitted energy, black P (measured enthalpies usually start from red P or else from white P, which lies higher) and O₂'s fitted energy.", "Its gap is called direct or indirect in the zone of the magnetic cell, which is twice as large as the crystal's primitive cell and folds its bands.", "In our tests on oxides, the gap in r²SCAN with a U missed measured ones by 0.5 eV on average, and was about as often too wide as too narrow.", "r²SCAN+U can choose the wrong magnetic order, or give one to a crystal that really has none."], "caution": "Some of these results are doubtful; see the notes after them.", "structure": {"cell": {"a": 4.475, "b": 5.165, "c": 5.19, "alpha": 103.18, "beta": 97.68, "gamma": 97.67}, "sites": [["Li", "1a", 0, 0, 0], ["Co", "1a", 0.973, 0.6567, 0.3956], ["P", "1a", 0.382, 0.5336, 0.9466], ["P", "1a", 0.5581, 0.1122, 0.5219], ["O", "1a", 0.1749, 0.4396, 0.1339], ["O", "1a", 0.2178, 0.6651, 0.7517], ["O", "1a", 0.2598, 0.9646, 0.3396], ["O", "1a", 0.458, 0.2491, 0.7993], ["O", "1a", 0.6876, 0.7087, 0.0853], ["O", "1a", 0.7154, 0.3224, 0.4058], ["O", "1a", 0.7705, 0.9276, 0.6128]], "relaxed_in": "r²SCAN+U (U = 2.3 eV on Co)", "before_relaxation": {"source": "a calculated one from the Materials Project", "space_group": "C2", "cell": {"a": 6.519, "b": 8.198, "c": 4.527, "beta": 103.51}, "sites": [["Li", "2a", 0, 0, 0], ["Co", "2a", 0, 0.3718, 0], ["P", "4c", 0.2104, 0.7079, 0.4094], ["O", "2b", 0, 0.7718, 0.5], ["O", "4c", 0.1244, 0.1924, 0.2875], ["O", "4c", 0.1737, 0.5437, 0.2495], ["O", "4c", 0.2487, 0.3474, 0.8016]]}}, "values": {"formation_energy_eV_per_atom": -2.215, "energy_above_hull_meV_per_atom": 15, "band_gap_eV": 1.68, "gap_is_direct": true, "least_direct_gap_eV": 1.68, "density_g_per_cm3": 3.49, "volume_Å3_per_atom": 10.37, "magnetic_order": "antiferromagnetic", "kind_of_order_is_decided_in_this_method": false, "net_moment_μB_per_formula_unit": 0.0, "dimensions_of_bonding": 3, "is_polar": true, "nearest_neighbours_Å": {"P–O": 1.5, "Co–O": 1.96, "Li–O": 2.04}, "neighbours": {"Li": "6 O (5 at 2.04 to 2.32 and 1 at 2.72 Å) [1 more O at 2.92 Å]", "Co": "6 O (2 at 1.96, 1 at 1.99 and 3 at 2.01 Å) [CoO₆ octahedron, angles 83 to 104°]", "P1 and P2": "4 O at 1.50 to 1.60 Å", "O1, O2 and O5": "1 P at 1.51 to 1.54 Å, 1 Co at 1.96 to 2.01 Å and 1 Li at 2.08 to 2.32 Å", "O3 and O7": "1 P at 1.52 to 1.54 Å, 1 Co at 1.99 to 2.01 Å and 1 Li at 2.04 to 2.06 Å", "O4": "2 P at 1.60 Å (139° apart) and 1 Li at 2.72 Å", "O6": "1 P at 1.50 Å and 1 Co at 1.96 Å (P–O–Co 159°)"}, "shortest_distances_of_other_pairs_Å": {"Li–Co": 3.01}, "lowest_mixture_of_other_formulas": [{"formula": "LiCo2P3O10", "space_group": "P2_1/m", "share_of_atoms": 0.582, "formation_energy_eV_per_atom": -2.27, "structure_is_from": "the Materials Project"}, {"formula": "LiCoP3O9", "space_group": "P2_12_12_1", "share_of_atoms": 0.255, "formation_energy_eV_per_atom": -2.354, "structure_is_from": "the Materials Project"}, {"formula": "Li4P2O7", "space_group": "P2_1/c", "share_of_atoms": 0.118, "formation_energy_eV_per_atom": -2.622, "structure_is_from": "the Materials Project"}, {"formula": "O2", "share_of_atoms": 0.045}], "energy_above_that_mixture_meV_per_atom": 15}, "notes_on_the_results": {"notes": ["The crystal's relaxation began in space group C2 with 11 atoms in the primitive cell, and didn't keep that symmetry.", "Through its 6 O, Li shares edges with 2 Co and 1 P, and corners with 1 Co and 5 P. Through its 6 O, Co shares edges with 2 Li, and corners with 1 Li and 6 P. Through its 4 O, P1 shares an edge with 1 Li, and corners with 2 Li, 3 Co and 1 P (P–O–P 139°). Through its 4 O, P2 shares corners with 3 Li, 3 Co and 1 P (P–O–P 139°).", "Another structure of this formula, one from the Materials Project in space group P2_1, lies 9 meV per atom below the crystal. That structure has a formation energy of −2.224 eV per atom and 11.6 Å³ per atom, and is listed with 22 atoms in its primitive cell. On its own mesh of k-points, that structure's gap is 1.6 eV in r²SCAN+U (a full calculation may find another magnetic order, and a gap that differs by about 1 eV).", "Occupations of the d shells' natural orbitals, out of 1 for each spin, with U = 2.3 eV on Co: Co, majority 1.00 × 3, 0.99 × 2 and minority 1.00, 0.32, 0.21, 0.14 × 2.", "The electrons with a U may settle in several states, and this is the lowest that a search found in this cell."]}, "run_times": {"relaxation_and_ground_state": ["r²SCAN+U single point, 12 runs: from 17 s (11 atoms, 96 k-points, light settings) to 51 s (11 atoms, 96 k-points, spin-polarised) on 4 vCPUs (Intel Xeon), summing to 7.2 min.", "r²SCAN+U single point, 9 runs (spin-polarised): from 14 s (22 atoms, 48 k-points, light settings) to 52 s (22 atoms, 168 k-points) on 16 vCPUs (Intel Xeon), summing to 3.4 min.", "r²SCAN+U search for the lowest filling of the orbitals, 3 runs (spin-polarised, light settings): from 56 s (11 atoms, 24 k-points) to 1.8 min (22 atoms, 12 k-points) on 4 vCPUs (Intel Xeon), summing to 4.4 min.", "r²SCAN+U relaxation, 5 runs (11 atoms): from 9 s (96 k-points, 11 steps) to 35 s (80 k-points, spin-polarised, 13 steps) on 16 vCPUs, summing to 90 s.", "r²SCAN+U single point with band energies, 2 runs (22 atoms, 168 k-points, spin-polarised): 32 s (bands at 15 k-points) and 1.9 min (bands at 169 k-points) on 16 vCPUs (Intel Xeon).", "Together these used 2.7 vCPU-hours."]}}